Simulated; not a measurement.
{"formula": "Sn2H3CPO3Cl2", "space_group": "P-1", "property": "surface energy and band edges", "of": {"face": "(0 1 -1)", "termination": "SnH, with Cl at 0.81 Å beneath it as cut"}, "method": {"name": "r²SCAN+rVV10 on a slab, with HSE06 for the band edges that are marked so", "program": "dft", "known_error": "In our tests on ten faces, ionisation energies were on average 0.4 eV off in HSE06 and 0.8 in r²SCAN, and up to 1.1 and 1.7 too low (MgO), and seven faces' affinities 0.3 and 0.4 eV off on average, and up to 0.9 and 1.2; the surface energy is untested."}, "notes": ["Layers, chains or molecules can stay where the learned potential left them, with forces under the limit, so the outer atoms' moves are unsure.", "The cut breaks only long contacts, 2.7 Sn–Cl (2.98 Å) per nm², for the two new faces together.", "The slab is bare and stoichiometric. A learned potential (PET-OMat) chose its cut and starting positions, from which r²SCAN+rVV10 relaxed it, with its middle held. A reconstruction may have been missed.", "The values leave out spin–orbit coupling.", "The remaining notes are on the crystal's structure and ground state.", "The gap in r²SCAN+rVV10 is typically 20 to 30% too narrow, by our tests."], "values": {"surface_energy_J_per_m2": 0.19, "ionisation_energy_eV": 6.03, "electron_affinity_eV": 2.3, "ionisation_energy_hse06_eV": 6.33, "electron_affinity_hse06_eV": 2.05, "gap_at_face_eV": 3.74, "tensile_surface_stress_averaged_over_directions_N_per_m": 0.1, "outer_atoms_move_out_from_slab_middle_A": {"H": 0.08, "Sn": -0.1}}, "structure": {"cell": {"a": 4.698, "b": 6.06, "c": 13.56, "alpha": 80.92, "beta": 88.99, "gamma": 89.78}, "sites": [["Sn", "2i", 0.1853, 0.4382, 0.3664], ["Sn", "2i", 0.2114, 0.7573, 0.0688], ["H", "2i", 0.0296, 0.9669, 0.7137], ["H", "2i", 0.3541, -0.0123, 0.6431], ["H", "2i", 0.3454, 0.8453, 0.7696], ["C", "2i", 0.2602, 0.9843, 0.7174], ["P", "2i", 0.3293, 0.2406, 0.7602], ["O", "2i", 0.2052, 0.2334, 0.866], ["O", "2i", 0.2201, 0.436, 0.685], ["O", "2i", 0.3428, 0.7265, 0.2318], ["Cl", "2i", 0.2094, 0.333, 0.1029], ["Cl", "2i", 0.2203, 0.749, 0.4703]], "relaxed_in": "r²SCAN+rVV10", "starting_structure": "a measured one from the Crystallography Open Database", "slab": {"atoms": 96, "thickness_A": 20.7, "surface_cell": {"a": 4.7, "b": 15.7, "gamma": 91.0}}}, "ground_state": {"method": "r²SCAN+rVV10", "program": "dft", "energy_above_hull_meV_per_atom": 0, "magnetic_order": "none"}, "notes_on_the_results": {"notes": ["Another cut of this face gives 0.2 J/m².", "Some cuts of the crystal, or forms of them, were left out for a molecule that they have, so a lower one may have been missed. A crystal with a scheduled precursor beside another sort of molecule isn't calculated here, since that molecule could be a reagent, and Schedule 2B of the Chemical Weapons Convention lists the precursor as one for chemical weapons."]}, "run_times": {"this_property": ["The learned potential PET-OMat, first guess at the structure, which DFT may not use (24 atoms): 11 s on 4 vCPUs (Intel Xeon).", "The learned potential PET-OMat, screening and relaxations of candidate slabs, 4 runs: from 96 s (at most 128 atoms, 1 face) to 15 min (at most 128 atoms, 16 faces) on 16 vCPUs (AMD EPYC), summing to 28 min.", "r²SCAN+rVV10 relaxation in a fixed cell, 10 runs (cell with vacuum): from 12 s (24 atoms, 12 k-points, 6 steps) to 88 s (96 atoms, 8 k-points, 6 steps) on 16 vCPUs (AMD EPYC), summing to 8.5 min.", "r²SCAN+rVV10 single point, 16 runs: from 7 s (24 atoms, 40 k-points) to 55 s (96 atoms, 10 k-points, cell with vacuum) on 16 vCPUs, summing to 6.2 min.", "r²SCAN+rVV10 single point, 2 runs (24 atoms, 6 k-points, cell with vacuum): 14 to 15 s each on 4 vCPUs (AMD EPYC).", "r²SCAN+rVV10 single point with band energies, 6 runs: from 11 s (24 atoms, 24 k-points, bands at 1 k-point) to 1.7 min (96 atoms, 10 k-points, bands at 22 k-points, cell with vacuum) on 16 vCPUs (AMD EPYC), summing to 5.8 min.", "r²SCAN+rVV10 single point with band energies (24 atoms, 12 k-points, bands at 1 k-point): 10 s on 4 vCPUs (AMD EPYC).", "HSE06 single point with band energies (24 atoms, 12 k-points, bands at 4 k-points): 16 s on 16 vCPUs (AMD EPYC).", "HSE06 single point, 5 runs (cell with vacuum): from 19 s (24 atoms, 6 k-points) to 1.9 min (72 atoms, 3 k-points) on 16 vCPUs (AMD EPYC), summing to 4.8 min.", "Together these used 14 vCPU-hours.", "These runs were for 5 cuts of its faces together."]}}